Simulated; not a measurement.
{"formula": "SrTcN3", "space_group": "C2/c", "property": "electric field gradients and quadrupole couplings", "method": {"name": "r²SCAN", "program": "dft", "known_error": "In our tests on 74 crystals, 83 quadrupole couplings of various elements lay typically 10% from the measured ones, and within 25% four times in five, though small ones can be far off."}, "notes": ["The gradients are for atoms at rest. Vzz is the tensor's principal value of largest size. A coupling is the size of eQVzz/h, for the isotope's tabulated quadrupole moment Q (Stone, IAEA, INDC(NDS)-0833, 2021). A site's number counts its element's sites in the structure's order.", "The remaining notes are on the crystal's structure and ground state.", "The gap in r²SCAN is typically 20 to 30% too narrow, by our tests."], "caution": "Some of these results are doubtful; see the notes after them.", "structure": {"cell": {"a": 10.83, "b": 10.435, "c": 6.08, "beta": 105.27}, "sites": [["Sr", "4e", 0, 0.0927, 0.25], ["Sr", "4e", 0, 0.6723, 0.25], ["Tc", "8f", 0.2115, 0.4124, 0.257], ["N", "8f", 0.1235, 0.1099, 0.6671], ["N", "8f", 0.1378, 0.2703, 0.1662], ["N", "8f", 0.1542, 0.4759, 0.5067]], "relaxed_in": "r²SCAN", "starting_structure": "a calculated one from the Materials Project"}, "values": {"sites": {"Sr1": {"Vzz_1e21_V_per_m2": -3.32, "asymmetry": 0.57, "isotope": "87Sr", "quadrupole_coupling_size_MHz": 24.5, "highest_NQR_line_MHz": 3.97}, "Sr2": {"Vzz_1e21_V_per_m2": 5.88, "asymmetry": 0.07, "isotope": "87Sr", "quadrupole_coupling_size_MHz": 43.3, "highest_NQR_line_MHz": 7.22}, "Tc": {"Vzz_1e21_V_per_m2": 5.36, "asymmetry": 0.53, "isotope": "99Tc", "quadrupole_coupling_size_MHz": 16.7, "highest_NQR_line_MHz": 2.72}, "N1": {"Vzz_1e21_V_per_m2": 3.8, "asymmetry": 0.66, "Vzz_axis": "at 87° to its shortest bond (to Tc)", "isotope": "14N", "quadrupole_coupling_size_MHz": 1.88, "highest_NQR_line_MHz": 1.72}, "N2": {"Vzz_1e21_V_per_m2": 3.11, "asymmetry": 0.94, "Vzz_axis": "at 90° to its shortest bond (to Tc)", "isotope": "14N", "quadrupole_coupling_size_MHz": 1.54, "highest_NQR_line_MHz": 1.52}, "N3": {"Vzz_1e21_V_per_m2": -1.4, "asymmetry": 0.94, "Vzz_axis": "at 73° to its shortest bond (to Tc)", "isotope": "14N", "quadrupole_coupling_size_MHz": 0.69, "highest_NQR_line_MHz": 0.681}}}, "ground_state": {"method": "r²SCAN", "program": "dft", "energy_above_hull_meV_per_atom": 84, "magnetic_order": "none"}, "notes_on_the_results": {"notes": ["By Löwdin's projections, N1's p orbital along the axis of Vzz holds 1.25 electrons, and the two across it 1.37 each on average; N2's p orbital along the axis of Vzz holds 1.24 electrons, and the two across it 1.32 each on average; N3's p orbital along the axis of Vzz holds 1.44 electrons, and the two across it 1.35 each on average. These counts move charge from anions to cations, so they compare only between sites with like neighbours, and to about 0.03 electron. In our tests an imbalance of under 0.2 electron followed the gradient poorly.", "Where the asymmetry is near 1, Vzz's sign and axis say little."]}, "run_times": {"this_property": ["r²SCAN single point with electric field gradients (20 atoms, 120 k-points): 6 s on 16 vCPUs (AMD EPYC).", "r²SCAN single point (20 atoms, 120 k-points): 8 s on 16 vCPUs (AMD EPYC).", "Together these used 3.7 vCPU-minutes."]}}